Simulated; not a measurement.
{"series": "A free film of Hf0.5Zr0.5O2, 6 layers of cations thick, with 4 in each, at its crystal's own lattice, doped with 1 × (1 La for Hf and 1 interstitial H) in the cell", "what_changes": "the phase and its face", "about": "These values are gathered from the members' own records, and the series may have further members that aren't given here. A pair of members is compared in the methods that have both. The methods disagree on it if two put it in opposite orders, each by more than any stated margin, and it's otherwise too close to tell if one is within that margin. Signs are counted likewise. A percentage is null where the mean size is within the margin. Agreement between methods doesn't show that they're right.", "quantities": [{"quantity": "the segregation energy from the middle to the top layer, in eV for each atom of the first-named dopant", "methods_and_checks": ["Single points, in VASP unless another code is named, on r²SCAN+rVV10 structures that the learned potential PET-MAD searched, at 0 K with static nuclei. One-shot HSE06 is HSE06's energy and levels on r²SCAN+rVV10's orbitals, without self-consistency. Each member is in the lowest form that was found to keep its phase and its dopants' depth, and their sites in those needn't be alike. r²SCAN+rVV10's segregation energies, against 4 estimated from annealed surfaces (Y in ZrO2 and Al2O3, Ca in MgO and Mg in Al2O3): 143% off on average (our mark is 50%), and 3 are too large in size; 4 of 4 have the right sign. This missed our marks. Their trends across dopants, and the solution energies, are unchecked. A search with twice the effort, from another seed, found a lower form, by over 0.05 eV a cell, in 3 of 35 of the dopants' depths that keep their phase. The largest gain was 1.05 eV a cell, or 70% of their mean solution energy."], "members": [{"member": "antipolar orthorhombic (Pbca), (001)", "note": "Its record lists doubts. With the dopants in the second layer, the H has ended at the top face, so the values there include its own segregation. Both faces are grooved, as each outer plane has only half of its cations, in ridges. The layers here are equal groups of cations in order of height, so the top one is the ridge and half of the plane under it, and the second has the rest of that plane and half of the next. The middle has that one's other half, so a dopant there can lie as near a face as one in the second layer. Depths count from halfway up the ridge.", "r²SCAN+rVV10": -2.544, "r²SCAN": -2.572, "PBEsol": -2.225, "LDA": -2.079, "one-shot HSE06": -2.475}, {"member": "monoclinic (P2₁/c), (-111)", "r²SCAN+rVV10": -2.646, "r²SCAN": -2.659, "PBEsol": -2.445, "LDA": -2.489, "one-shot HSE06": -2.749}, {"member": "monoclinic (P2₁/c), (001)", "note": "Its record lists doubts.", "r²SCAN+rVV10": -2.7, "r²SCAN": -2.654, "PBEsol": -2.53, "LDA": -2.639, "one-shot HSE06": -2.643}, {"member": "monoclinic (P2₁/c), (111)", "r²SCAN+rVV10": -2.783, "r²SCAN": -2.789, "PBEsol": -2.496, "LDA": -2.53, "one-shot HSE06": -2.834}, {"member": "polar orthorhombic (Pca2₁), (001), with 2 × (OH⁻ added on the polarisation's positive face and H⁺ added on its negative one)", "note": "Its record lists doubts. With the dopants in the middle, the bonds of a face's layer change by 0.62 Å, though the film passes our mark, so the values that count from it include that rearrangement. Its top is the polarisation's negative face.", "r²SCAN+rVV10": -2.339, "r²SCAN": -2.253, "PBEsol": -1.919, "LDA": -1.98, "one-shot HSE06": -2.257}, {"member": "polar orthorhombic (Pca2₁), (010)", "note": "Its record lists doubts.", "r²SCAN+rVV10": -1.799, "r²SCAN": -1.767, "PBEsol": -1.497, "LDA": -1.516, "one-shot HSE06": -1.783}, {"member": "polar orthorhombic (Pca2₁), (100)", "note": "Its record lists doubts. With the dopants in the second layer, the H has ended at the top face, so the values there include its own segregation.", "r²SCAN+rVV10": -2.557, "r²SCAN": -2.455, "PBEsol": -2.286, "LDA": -2.408, "one-shot HSE06": -2.404}, {"member": "polar orthorhombic (Pca2₁), (111), with 1 × (OH⁻ added on the polarisation's positive face and H⁺ added on its negative one)", "note": "Its top is the polarisation's negative face.", "r²SCAN+rVV10": -2.329, "r²SCAN": -2.291, "PBEsol": -2.073, "LDA": -2.139, "one-shot HSE06": -2.262}, {"member": "tetragonal (P4₂/nmc), (101)", "note": "Its record lists doubts. With the dopants in the middle, the bonds of a face's layer change by 0.32 Å, though the film passes our mark, so the values that count from it include that rearrangement.", "r²SCAN+rVV10": -2.703, "r²SCAN": -2.576, "PBEsol": -2.46, "LDA": -2.727, "one-shot HSE06": -2.577}], "agreement": {"margin": 0.03, "all methods": {"on_each_member's_sign": {"agree": 9, "disagree": 0}, "on_each_pair's_order": {"agree": 27, "disagree": 7, "too_close_to_tell": 2}}, "r²SCAN against r²SCAN+rVV10": {"on_each_member's_sign": {"agree": 9, "disagree": 0}, "on_each_pair's_order": {"agree": 30, "disagree": 1, "too_close_to_tell": 5}, "mean_difference": 0.0427, "mean_absolute_difference_as_percent_of_the_mean_size": 2.1, "mean_absolute_difference_in_changes_between_members_as_percent_of_their_mean_size": 19.8}, "PBEsol against r²SCAN+rVV10": {"on_each_member's_sign": {"agree": 9, "disagree": 0}, "on_each_pair's_order": {"agree": 31, "disagree": 1, "too_close_to_tell": 4}, "mean_difference": 0.274, "mean_absolute_difference_as_percent_of_the_mean_size": 11.0, "mean_absolute_difference_in_changes_between_members_as_percent_of_their_mean_size": 25.6}, "LDA against r²SCAN+rVV10": {"on_each_member's_sign": {"agree": 9, "disagree": 0}, "on_each_pair's_order": {"agree": 30, "disagree": 3, "too_close_to_tell": 3}, "mean_difference": 0.21, "mean_absolute_difference_as_percent_of_the_mean_size": 8.7, "mean_absolute_difference_in_changes_between_members_as_percent_of_their_mean_size": 54.6}, "one-shot HSE06 against r²SCAN+rVV10": {"on_each_member's_sign": {"agree": 9, "disagree": 0}, "on_each_pair's_order": {"agree": 31, "disagree": 2, "too_close_to_tell": 3}, "mean_difference": 0.0462, "mean_absolute_difference_as_percent_of_the_mean_size": 3.2, "mean_absolute_difference_in_changes_between_members_as_percent_of_their_mean_size": 28.9}}}, {"quantity": "the segregation energy from the middle to the second layer, in eV for each atom of the first-named dopant", "methods_and_checks": ["Single points, in VASP unless another code is named, on r²SCAN+rVV10 structures that the learned potential PET-MAD searched, at 0 K with static nuclei. One-shot HSE06 is HSE06's energy and levels on r²SCAN+rVV10's orbitals, without self-consistency. Each member is in the lowest form that was found to keep its phase and its dopants' depth, and their sites in those needn't be alike. r²SCAN+rVV10's segregation energies, against 4 estimated from annealed surfaces (Y in ZrO2 and Al2O3, Ca in MgO and Mg in Al2O3): 143% off on average (our mark is 50%), and 3 are too large in size; 4 of 4 have the right sign. This missed our marks. Their trends across dopants, and the solution energies, are unchecked. A search with twice the effort, from another seed, found a lower form, by over 0.05 eV a cell, in 3 of 35 of the dopants' depths that keep their phase. The largest gain was 1.05 eV a cell, or 70% of their mean solution energy."], "members": [{"member": "antipolar orthorhombic (Pbca), (001)", "note": "Its record lists doubts. With the dopants in the second layer, the H has ended at the top face, so the values there include its own segregation. Both faces are grooved, as each outer plane has only half of its cations, in ridges. The layers here are equal groups of cations in order of height, so the top one is the ridge and half of the plane under it, and the second has the rest of that plane and half of the next. The middle has that one's other half, so a dopant there can lie as near a face as one in the second layer. Depths count from halfway up the ridge.", "r²SCAN+rVV10": -0.926, "r²SCAN": -0.936, "PBEsol": -0.657, "LDA": -0.498, "one-shot HSE06": -0.907}, {"member": "monoclinic (P2₁/c), (-111)", "r²SCAN+rVV10": 0.012, "r²SCAN": -0.003, "PBEsol": -0.016, "LDA": -0.003, "one-shot HSE06": -0.041}, {"member": "monoclinic (P2₁/c), (001)", "note": "Its record lists doubts.", "r²SCAN+rVV10": -1.058, "r²SCAN": -1.04, "PBEsol": -1.144, "LDA": -1.25, "one-shot HSE06": -1.151}, {"member": "monoclinic (P2₁/c), (111)", "r²SCAN+rVV10": -0.976, "r²SCAN": -1.035, "PBEsol": -0.891, "LDA": -0.884, "one-shot HSE06": -1.074}, {"member": "polar orthorhombic (Pca2₁), (010)", "note": "Its record lists doubts.", "r²SCAN+rVV10": -0.452, "r²SCAN": -0.486, "PBEsol": -0.463, "LDA": -0.439, "one-shot HSE06": -0.613}, {"member": "polar orthorhombic (Pca2₁), (100)", "note": "Its record lists doubts. With the dopants in the second layer, the H has ended at the top face, so the values there include its own segregation.", "r²SCAN+rVV10": -0.305, "r²SCAN": -0.232, "PBEsol": -0.318, "LDA": -0.403, "one-shot HSE06": -0.178}, {"member": "tetragonal (P4₂/nmc), (101)", "note": "Its record lists doubts. With the dopants in the middle, the bonds of a face's layer change by 0.32 Å, though the film passes our mark, so the values that count from it include that rearrangement.", "r²SCAN+rVV10": -0.36, "r²SCAN": -0.34, "PBEsol": -0.437, "LDA": -0.555, "one-shot HSE06": -0.41}], "agreement": {"margin": 0.03, "all methods": {"on_each_member's_sign": {"agree": 6, "disagree": 0, "too_close_to_tell": 1}, "on_each_pair's_order": {"agree": 18, "disagree": 2, "too_close_to_tell": 1}}, "r²SCAN against r²SCAN+rVV10": {"on_each_member's_sign": {"agree": 6, "disagree": 0, "too_close_to_tell": 1}, "on_each_pair's_order": {"agree": 20, "disagree": 0, "too_close_to_tell": 1}, "mean_difference": -0.001, "mean_absolute_difference_as_percent_of_the_mean_size": 5.6, "mean_absolute_difference_in_changes_between_members_as_percent_of_their_mean_size": 10.5}, "PBEsol against r²SCAN+rVV10": {"on_each_member's_sign": {"agree": 6, "disagree": 0, "too_close_to_tell": 1}, "on_each_pair's_order": {"agree": 20, "disagree": 0, "too_close_to_tell": 1}, "mean_difference": 0.0199, "mean_absolute_difference_as_percent_of_the_mean_size": 13.9, "mean_absolute_difference_in_changes_between_members_as_percent_of_their_mean_size": 27.5}, "LDA against r²SCAN+rVV10": {"on_each_member's_sign": {"agree": 6, "disagree": 0, "too_close_to_tell": 1}, "on_each_pair's_order": {"agree": 19, "disagree": 2}, "mean_difference": 0.00471, "mean_absolute_difference_as_percent_of_the_mean_size": 25.3, "mean_absolute_difference_in_changes_between_members_as_percent_of_their_mean_size": 49.8}, "one-shot HSE06 against r²SCAN+rVV10": {"on_each_member's_sign": {"agree": 6, "disagree": 0, "too_close_to_tell": 1}, "on_each_pair's_order": {"agree": 21, "disagree": 0}, "mean_difference": -0.0441, "mean_absolute_difference_as_percent_of_the_mean_size": 14.7, "mean_absolute_difference_in_changes_between_members_as_percent_of_their_mean_size": 22.3}}}, {"quantity": "the segregation energy from the second to the top layer, in eV for each atom of the first-named dopant", "methods_and_checks": ["Single points, in VASP unless another code is named, on r²SCAN+rVV10 structures that the learned potential PET-MAD searched, at 0 K with static nuclei. One-shot HSE06 is HSE06's energy and levels on r²SCAN+rVV10's orbitals, without self-consistency. Each member is in the lowest form that was found to keep its phase and its dopants' depth, and their sites in those needn't be alike. r²SCAN+rVV10's segregation energies, against 4 estimated from annealed surfaces (Y in ZrO2 and Al2O3, Ca in MgO and Mg in Al2O3): 143% off on average (our mark is 50%), and 3 are too large in size; 4 of 4 have the right sign. This missed our marks. Their trends across dopants, and the solution energies, are unchecked. A search with twice the effort, from another seed, found a lower form, by over 0.05 eV a cell, in 3 of 35 of the dopants' depths that keep their phase. The largest gain was 1.05 eV a cell, or 70% of their mean solution energy."], "members": [{"member": "antipolar orthorhombic (Pbca), (001)", "note": "Its record lists doubts. With the dopants in the second layer, the H has ended at the top face, so the values there include its own segregation. Both faces are grooved, as each outer plane has only half of its cations, in ridges. The layers here are equal groups of cations in order of height, so the top one is the ridge and half of the plane under it, and the second has the rest of that plane and half of the next. The middle has that one's other half, so a dopant there can lie as near a face as one in the second layer. Depths count from halfway up the ridge.", "r²SCAN+rVV10": -1.617, "r²SCAN": -1.636, "PBEsol": -1.568, "LDA": -1.581, "one-shot HSE06": -1.568}, {"member": "monoclinic (P2₁/c), (-111)", "r²SCAN+rVV10": -2.659, "r²SCAN": -2.655, "PBEsol": -2.429, "LDA": -2.486, "one-shot HSE06": -2.707}, {"member": "monoclinic (P2₁/c), (001)", "note": "Its record lists doubts.", "r²SCAN+rVV10": -1.642, "r²SCAN": -1.614, "PBEsol": -1.386, "LDA": -1.389, "one-shot HSE06": -1.492}, {"member": "monoclinic (P2₁/c), (111)", "r²SCAN+rVV10": -1.807, "r²SCAN": -1.754, "PBEsol": -1.605, "LDA": -1.646, "one-shot HSE06": -1.76}, {"member": "polar orthorhombic (Pca2₁), (010)", "note": "Its record lists doubts.", "r²SCAN+rVV10": -1.347, "r²SCAN": -1.281, "PBEsol": -1.034, "LDA": -1.078, "one-shot HSE06": -1.17}, {"member": "polar orthorhombic (Pca2₁), (100)", "note": "Its record lists doubts. With the dopants in the second layer, the H has ended at the top face, so the values there include its own segregation.", "r²SCAN+rVV10": -2.252, "r²SCAN": -2.223, "PBEsol": -1.967, "LDA": -2.005, "one-shot HSE06": -2.226}, {"member": "tetragonal (P4₂/nmc), (101)", "note": "Its record lists doubts. With the dopants in the middle, the bonds of a face's layer change by 0.32 Å, though the film passes our mark, so the values that count from it include that rearrangement.", "r²SCAN+rVV10": -2.343, "r²SCAN": -2.236, "PBEsol": -2.023, "LDA": -2.172, "one-shot HSE06": -2.167}], "agreement": {"margin": 0.03, "all methods": {"on_each_member's_sign": {"agree": 7, "disagree": 0}, "on_each_pair's_order": {"agree": 19, "disagree": 1, "too_close_to_tell": 1}}, "r²SCAN against r²SCAN+rVV10": {"on_each_member's_sign": {"agree": 7, "disagree": 0}, "on_each_pair's_order": {"agree": 19, "disagree": 0, "too_close_to_tell": 2}, "mean_difference": 0.0383, "mean_absolute_difference_as_percent_of_the_mean_size": 2.2, "mean_absolute_difference_in_changes_between_members_as_percent_of_their_mean_size": 8.8}, "PBEsol against r²SCAN+rVV10": {"on_each_member's_sign": {"agree": 7, "disagree": 0}, "on_each_pair's_order": {"agree": 20, "disagree": 0, "too_close_to_tell": 1}, "mean_difference": 0.236, "mean_absolute_difference_as_percent_of_the_mean_size": 12.1, "mean_absolute_difference_in_changes_between_members_as_percent_of_their_mean_size": 18.2}, "LDA against r²SCAN+rVV10": {"on_each_member's_sign": {"agree": 7, "disagree": 0}, "on_each_pair's_order": {"agree": 20, "disagree": 0, "too_close_to_tell": 1}, "mean_difference": 0.187, "mean_absolute_difference_as_percent_of_the_mean_size": 9.6, "mean_absolute_difference_in_changes_between_members_as_percent_of_their_mean_size": 16.0}, "one-shot HSE06 against r²SCAN+rVV10": {"on_each_member's_sign": {"agree": 7, "disagree": 0}, "on_each_pair's_order": {"agree": 19, "disagree": 1, "too_close_to_tell": 1}, "mean_difference": 0.0824, "mean_absolute_difference_as_percent_of_the_mean_size": 4.9, "mean_absolute_difference_in_changes_between_members_as_percent_of_their_mean_size": 18.0}}}, {"quantity": "the solution energy in the middle, against the dopants' and the host's own compounds and free H2O at 0 K, in eV for each atom of the first-named dopant", "methods_and_checks": ["Single points, in VASP unless another code is named, on r²SCAN+rVV10 structures that the learned potential PET-MAD searched, at 0 K with static nuclei. One-shot HSE06 is HSE06's energy and levels on r²SCAN+rVV10's orbitals, without self-consistency. Each member is in the lowest form that was found to keep its phase and its dopants' depth, and their sites in those needn't be alike. r²SCAN+rVV10's segregation energies, against 4 estimated from annealed surfaces (Y in ZrO2 and Al2O3, Ca in MgO and Mg in Al2O3): 143% off on average (our mark is 50%), and 3 are too large in size; 4 of 4 have the right sign. This missed our marks. Their trends across dopants, and the solution energies, are unchecked. A search with twice the effort, from another seed, found a lower form, by over 0.05 eV a cell, in 3 of 35 of the dopants' depths that keep their phase. The largest gain was 1.05 eV a cell, or 70% of their mean solution energy."], "members": [{"member": "antipolar orthorhombic (Pbca), (001)", "note": "Its record lists doubts. With the dopants in the second layer, the H has ended at the top face, so the values there include its own segregation. Both faces are grooved, as each outer plane has only half of its cations, in ridges. The layers here are equal groups of cations in order of height, so the top one is the ridge and half of the plane under it, and the second has the rest of that plane and half of the next. The middle has that one's other half, so a dopant there can lie as near a face as one in the second layer. Depths count from halfway up the ridge.", "r²SCAN+rVV10": 0.258, "r²SCAN": 0.386, "PBEsol": 0.211, "LDA": -0.187, "one-shot HSE06": 0.401}, {"member": "monoclinic (P2₁/c), (-111)", "r²SCAN+rVV10": 0.782, "r²SCAN": 0.891, "PBEsol": 0.731, "LDA": 0.475, "one-shot HSE06": 0.986}, {"member": "monoclinic (P2₁/c), (001)", "note": "Its record lists doubts.", "r²SCAN+rVV10": 0.299, "r²SCAN": 0.421, "PBEsol": 0.324, "LDA": 0.032, "one-shot HSE06": 0.502}, {"member": "monoclinic (P2₁/c), (111)", "r²SCAN+rVV10": 0.799, "r²SCAN": 0.906, "PBEsol": 0.741, "LDA": 0.488, "one-shot HSE06": 0.986}, {"member": "polar orthorhombic (Pca2₁), (001), with 2 × (OH⁻ added on the polarisation's positive face and H⁺ added on its negative one)", "note": "Its record lists doubts. With the dopants in the middle, the bonds of a face's layer change by 0.62 Å, though the film passes our mark, so the values that count from it include that rearrangement. Its top is the polarisation's negative face.", "r²SCAN+rVV10": 0.038, "r²SCAN": 0.084, "PBEsol": -0.162, "LDA": -0.479, "one-shot HSE06": 0.135}, {"member": "polar orthorhombic (Pca2₁), (010)", "note": "Its record lists doubts.", "r²SCAN+rVV10": -0.543, "r²SCAN": -0.415, "PBEsol": -0.51, "LDA": -0.848, "one-shot HSE06": -0.26}, {"member": "polar orthorhombic (Pca2₁), (100)", "note": "Its record lists doubts. With the dopants in the second layer, the H has ended at the top face, so the values there include its own segregation.", "r²SCAN+rVV10": 0.511, "r²SCAN": 0.54, "PBEsol": 0.418, "LDA": 0.185, "one-shot HSE06": 0.54}, {"member": "polar orthorhombic (Pca2₁), (111), with 1 × (OH⁻ added on the polarisation's positive face and H⁺ added on its negative one)", "note": "Its top is the polarisation's negative face.", "r²SCAN+rVV10": 0.408, "r²SCAN": 0.475, "PBEsol": 0.326, "LDA": 0.06, "one-shot HSE06": 0.521}, {"member": "tetragonal (P4₂/nmc), (101)", "note": "Its record lists doubts. With the dopants in the middle, the bonds of a face's layer change by 0.32 Å, though the film passes our mark, so the values that count from it include that rearrangement.", "r²SCAN+rVV10": 0.199, "r²SCAN": 0.16, "PBEsol": 0.112, "LDA": 0.055, "one-shot HSE06": 0.175}], "agreement": {"margin": 0.03, "all methods": {"on_each_member's_sign": {"agree": 7, "disagree": 2}, "on_each_pair's_order": {"agree": 30, "disagree": 1, "too_close_to_tell": 5}}, "r²SCAN against r²SCAN+rVV10": {"on_each_member's_sign": {"agree": 9, "disagree": 0}, "on_each_pair's_order": {"agree": 35, "disagree": 0, "too_close_to_tell": 1}, "mean_difference": 0.0774, "mean_absolute_difference_as_percent_of_the_mean_size": 20.2, "mean_absolute_difference_in_changes_between_members_as_percent_of_their_mean_size": 13.8}, "PBEsol against r²SCAN+rVV10": {"on_each_member's_sign": {"agree": 8, "disagree": 1}, "on_each_pair's_order": {"agree": 34, "disagree": 0, "too_close_to_tell": 2}, "mean_difference": -0.0622, "mean_absolute_difference_as_percent_of_the_mean_size": 17.6, "mean_absolute_difference_in_changes_between_members_as_percent_of_their_mean_size": 16.7}, "LDA against r²SCAN+rVV10": {"on_each_member's_sign": {"agree": 7, "disagree": 2}, "on_each_pair's_order": {"agree": 31, "disagree": 1, "too_close_to_tell": 4}, "mean_difference": -0.33, "mean_absolute_difference_as_percent_of_the_mean_size": 77.4, "mean_absolute_difference_in_changes_between_members_as_percent_of_their_mean_size": 25.4}, "one-shot HSE06 against r²SCAN+rVV10": {"on_each_member's_sign": {"agree": 9, "disagree": 0}, "on_each_pair's_order": {"agree": 33, "disagree": 0, "too_close_to_tell": 3}, "mean_difference": 0.137, "mean_absolute_difference_as_percent_of_the_mean_size": 33.4, "mean_absolute_difference_in_changes_between_members_as_percent_of_their_mean_size": 24.3}}}, {"quantity": "the solution energy in the top layer, against the dopants' and the host's own compounds and free H2O at 0 K, in eV for each atom of the first-named dopant", "methods_and_checks": ["Single points, in VASP unless another code is named, on r²SCAN+rVV10 structures that the learned potential PET-MAD searched, at 0 K with static nuclei. One-shot HSE06 is HSE06's energy and levels on r²SCAN+rVV10's orbitals, without self-consistency. Each member is in the lowest form that was found to keep its phase and its dopants' depth, and their sites in those needn't be alike. r²SCAN+rVV10's segregation energies, against 4 estimated from annealed surfaces (Y in ZrO2 and Al2O3, Ca in MgO and Mg in Al2O3): 143% off on average (our mark is 50%), and 3 are too large in size; 4 of 4 have the right sign. This missed our marks. Their trends across dopants, and the solution energies, are unchecked. A search with twice the effort, from another seed, found a lower form, by over 0.05 eV a cell, in 3 of 35 of the dopants' depths that keep their phase. The largest gain was 1.05 eV a cell, or 70% of their mean solution energy."], "members": [{"member": "antipolar orthorhombic (Pbca), (001)", "note": "Its record lists doubts. With the dopants in the second layer, the H has ended at the top face, so the values there include its own segregation. Both faces are grooved, as each outer plane has only half of its cations, in ridges. The layers here are equal groups of cations in order of height, so the top one is the ridge and half of the plane under it, and the second has the rest of that plane and half of the next. The middle has that one's other half, so a dopant there can lie as near a face as one in the second layer. Depths count from halfway up the ridge.", "r²SCAN+rVV10": -2.286, "r²SCAN": -2.187, "PBEsol": -2.014, "LDA": -2.266, "one-shot HSE06": -2.074}, {"member": "monoclinic (P2₁/c), (-111)", "r²SCAN+rVV10": -1.864, "r²SCAN": -1.768, "PBEsol": -1.714, "LDA": -2.014, "one-shot HSE06": -1.762}, {"member": "monoclinic (P2₁/c), (001)", "note": "Its record lists doubts.", "r²SCAN+rVV10": -2.4, "r²SCAN": -2.233, "PBEsol": -2.206, "LDA": -2.607, "one-shot HSE06": -2.141}, {"member": "monoclinic (P2₁/c), (111)", "r²SCAN+rVV10": -1.984, "r²SCAN": -1.883, "PBEsol": -1.755, "LDA": -2.042, "one-shot HSE06": -1.848}, {"member": "polar orthorhombic (Pca2₁), (001), with 2 × (OH⁻ added on the polarisation's positive face and H⁺ added on its negative one)", "note": "Its record lists doubts. With the dopants in the middle, the bonds of a face's layer change by 0.62 Å, though the film passes our mark, so the values that count from it include that rearrangement. Its top is the polarisation's negative face.", "r²SCAN+rVV10": -2.302, "r²SCAN": -2.169, "PBEsol": -2.08, "LDA": -2.459, "one-shot HSE06": -2.122}, {"member": "polar orthorhombic (Pca2₁), (010)", "note": "Its record lists doubts.", "r²SCAN+rVV10": -2.341, "r²SCAN": -2.182, "PBEsol": -2.007, "LDA": -2.364, "one-shot HSE06": -2.043}, {"member": "polar orthorhombic (Pca2₁), (100)", "note": "Its record lists doubts. With the dopants in the second layer, the H has ended at the top face, so the values there include its own segregation.", "r²SCAN+rVV10": -2.046, "r²SCAN": -1.915, "PBEsol": -1.867, "LDA": -2.223, "one-shot HSE06": -1.864}, {"member": "polar orthorhombic (Pca2₁), (111), with 1 × (OH⁻ added on the polarisation's positive face and H⁺ added on its negative one)", "note": "Its top is the polarisation's negative face.", "r²SCAN+rVV10": -1.921, "r²SCAN": -1.817, "PBEsol": -1.747, "LDA": -2.08, "one-shot HSE06": -1.742}, {"member": "tetragonal (P4₂/nmc), (101)", "note": "Its record lists doubts. With the dopants in the middle, the bonds of a face's layer change by 0.32 Å, though the film passes our mark, so the values that count from it include that rearrangement.", "r²SCAN+rVV10": -2.504, "r²SCAN": -2.416, "PBEsol": -2.348, "LDA": -2.672, "one-shot HSE06": -2.402}], "agreement": {"margin": 0.03, "all methods": {"on_each_member's_sign": {"agree": 9, "disagree": 0}, "on_each_pair's_order": {"agree": 28, "disagree": 3, "too_close_to_tell": 5}}, "r²SCAN against r²SCAN+rVV10": {"on_each_member's_sign": {"agree": 9, "disagree": 0}, "on_each_pair's_order": {"agree": 33, "disagree": 0, "too_close_to_tell": 3}, "mean_difference": 0.12, "mean_absolute_difference_as_percent_of_the_mean_size": 5.5, "mean_absolute_difference_in_changes_between_members_as_percent_of_their_mean_size": 12.1}, "PBEsol against r²SCAN+rVV10": {"on_each_member's_sign": {"agree": 9, "disagree": 0}, "on_each_pair's_order": {"agree": 32, "disagree": 1, "too_close_to_tell": 3}, "mean_difference": 0.212, "mean_absolute_difference_as_percent_of_the_mean_size": 9.7, "mean_absolute_difference_in_changes_between_members_as_percent_of_their_mean_size": 24.9}, "LDA against r²SCAN+rVV10": {"on_each_member's_sign": {"agree": 9, "disagree": 0}, "on_each_pair's_order": {"agree": 32, "disagree": 2, "too_close_to_tell": 2}, "mean_difference": -0.12, "mean_absolute_difference_as_percent_of_the_mean_size": 5.7, "mean_absolute_difference_in_changes_between_members_as_percent_of_their_mean_size": 32.2}, "one-shot HSE06 against r²SCAN+rVV10": {"on_each_member's_sign": {"agree": 9, "disagree": 0}, "on_each_pair's_order": {"agree": 30, "disagree": 2, "too_close_to_tell": 4}, "mean_difference": 0.183, "mean_absolute_difference_as_percent_of_the_mean_size": 8.4, "mean_absolute_difference_in_changes_between_members_as_percent_of_their_mean_size": 28.4}}}, {"quantity": "the change in the top's vacuum level over the bottom's, with the dopants in the top layer, in eV", "methods_and_checks": [{"for": ["antipolar orthorhombic (Pbca), (001)", "monoclinic (P2₁/c), (-111)", "monoclinic (P2₁/c), (001)", "monoclinic (P2₁/c), (111)", "polar orthorhombic (Pca2₁), (010)", "polar orthorhombic (Pca2₁), (100)", "tetragonal (P4₂/nmc), (101)"], "about": "Single points, in VASP unless another code is named, on r²SCAN+rVV10 structures that the learned potential PET-MAD searched, at 0 K with static nuclei. One-shot HSE06 is HSE06's energy and levels on r²SCAN+rVV10's orbitals, without self-consistency. Each member is in the lowest form that was found to keep its phase and its dopants' depth, and their sites in those needn't be alike. It hasn't been checked against measurements. A search with twice the effort, from another seed, found a lower form, by over 0.05 eV a cell, in 3 of 35 of the dopants' depths that keep their phase. The largest gain was 1.05 eV a cell, or 70% of their mean solution energy. A doped film often has several nearly tied forms, and which is lowest can change the vacuum's step by 1 eV, or as much as its whole size."}, {"for": ["polar orthorhombic (Pca2₁), (001), with 2 × (OH⁻ added on the polarisation's positive face and H⁺ added on its negative one)", "polar orthorhombic (Pca2₁), (111), with 1 × (OH⁻ added on the polarisation's positive face and H⁺ added on its negative one)"], "about": "Single points, in VASP unless another code is named, on r²SCAN+rVV10 structures that the learned potential PET-MAD searched, at 0 K with static nuclei. One-shot HSE06 is HSE06's energy and levels on r²SCAN+rVV10's orbitals, without self-consistency. Each member is in the lowest form that was found to keep its phase and its dopants' depth, and their sites in those needn't be alike. It hasn't been checked against measurements. A search with twice the effort, from another seed, found a lower form, by over 0.05 eV a cell, in 3 of 35 of the dopants' depths that keep their phase. The largest gain was 1.05 eV a cell, or 70% of their mean solution energy. With hydrogen on the faces, the levels depend on which of several nearly tied arrangements is lowest. In 33 of our first 94 watered films with several forms, those within 0.1 eV of each other differed by over 0.5 eV in the vacuum's step, and by up to 1.9 eV, or 30% of an ionisation energy. A doped film often has several nearly tied forms, and which is lowest can change the vacuum's step by 1 eV, or as much as its whole size."}], "members": [{"member": "antipolar orthorhombic (Pbca), (001)", "note": "Its record lists doubts. With the dopants in the second layer, the H has ended at the top face, so the values there include its own segregation. Both faces are grooved, as each outer plane has only half of its cations, in ridges. The layers here are equal groups of cations in order of height, so the top one is the ridge and half of the plane under it, and the second has the rest of that plane and half of the next. The middle has that one's other half, so a dopant there can lie as near a face as one in the second layer. Depths count from halfway up the ridge.", "r²SCAN+rVV10": -1.35, "r²SCAN": -1.35, "PBEsol": -1.27, "LDA": -1.28}, {"member": "monoclinic (P2₁/c), (-111)", "r²SCAN+rVV10": -1.28, "r²SCAN": -1.28, "PBEsol": -1.25, "LDA": -1.27}, {"member": "monoclinic (P2₁/c), (001)", "note": "Its record lists doubts. "}, {"member": "monoclinic (P2₁/c), (111)", "r²SCAN+rVV10": -0.98, "r²SCAN": -0.98, "PBEsol": -0.96, "LDA": -0.98}, {"member": "polar orthorhombic (Pca2₁), (001), with 2 × (OH⁻ added on the polarisation's positive face and H⁺ added on its negative one)", "note": "Its record lists doubts. With the dopants in the middle, the bonds of a face's layer change by 0.62 Å, though the film passes our mark, so the values that count from it include that rearrangement. Its top is the polarisation's negative face.", "r²SCAN+rVV10": -0.5, "r²SCAN": -0.5, "PBEsol": -0.48, "LDA": -0.49}, {"member": "polar orthorhombic (Pca2₁), (010)", "note": "Its record lists doubts.", "r²SCAN+rVV10": -1.77, "r²SCAN": -1.77, "PBEsol": -1.69, "LDA": -1.71}, {"member": "polar orthorhombic (Pca2₁), (100)", "note": "Its record lists doubts. With the dopants in the second layer, the H has ended at the top face, so the values there include its own segregation.", "r²SCAN+rVV10": -1.0, "r²SCAN": -1.0, "PBEsol": -0.96, "LDA": -0.97}, {"member": "polar orthorhombic (Pca2₁), (111), with 1 × (OH⁻ added on the polarisation's positive face and H⁺ added on its negative one)", "note": "Its top is the polarisation's negative face.", "r²SCAN+rVV10": -1.01, "r²SCAN": -1.01, "PBEsol": -0.97, "LDA": -0.98}, {"member": "tetragonal (P4₂/nmc), (101)", "note": "Its record lists doubts. With the dopants in the middle, the bonds of a face's layer change by 0.32 Å, though the film passes our mark, so the values that count from it include that rearrangement.", "r²SCAN+rVV10": -1.23, "r²SCAN": -1.22, "PBEsol": -1.2, "LDA": -1.24}]}, {"quantity": "the segregation energy from the middle to the bottom layer, in eV for each atom of the first-named dopant", "methods_and_checks": ["Single points, in VASP unless another code is named, on r²SCAN+rVV10 structures that the learned potential PET-MAD searched, at 0 K with static nuclei. One-shot HSE06 is HSE06's energy and levels on r²SCAN+rVV10's orbitals, without self-consistency. Each member is in the lowest form that was found to keep its phase and its dopants' depth, and their sites in those needn't be alike. r²SCAN+rVV10's segregation energies, against 4 estimated from annealed surfaces (Y in ZrO2 and Al2O3, Ca in MgO and Mg in Al2O3): 143% off on average (our mark is 50%), and 3 are too large in size; 4 of 4 have the right sign. This missed our marks. Their trends across dopants, and the solution energies, are unchecked. A search with twice the effort, from another seed, found a lower form, by over 0.05 eV a cell, in 3 of 35 of the dopants' depths that keep their phase. The largest gain was 1.05 eV a cell, or 70% of their mean solution energy."], "members": [{"member": "polar orthorhombic (Pca2₁), (001), with 2 × (OH⁻ added on the polarisation's positive face and H⁺ added on its negative one)", "note": "Its record lists doubts. With the dopants in the middle, the bonds of a face's layer change by 0.62 Å, though the film passes our mark, so the values that count from it include that rearrangement. Its top is the polarisation's negative face.", "r²SCAN+rVV10": -1.992, "r²SCAN": -1.956, "PBEsol": -1.58, "LDA": -1.516, "one-shot HSE06": -1.897}, {"member": "polar orthorhombic (Pca2₁), (111), with 1 × (OH⁻ added on the polarisation's positive face and H⁺ added on its negative one)", "note": "Its top is the polarisation's negative face.", "r²SCAN+rVV10": -2.604, "r²SCAN": -2.587, "PBEsol": -2.439, "LDA": -2.563, "one-shot HSE06": -2.7}], "agreement": {"margin": 0.03, "all methods": {"on_each_member's_sign": {"agree": 2, "disagree": 0}, "on_each_pair's_order": {"agree": 1, "disagree": 0}}, "r²SCAN against r²SCAN+rVV10": {"on_each_member's_sign": {"agree": 2, "disagree": 0}, "on_each_pair's_order": {"agree": 1, "disagree": 0}, "mean_difference": 0.0265, "mean_absolute_difference_as_percent_of_the_mean_size": 1.2, "mean_absolute_difference_in_changes_between_members_as_percent_of_their_mean_size": 3.1}, "PBEsol against r²SCAN+rVV10": {"on_each_member's_sign": {"agree": 2, "disagree": 0}, "on_each_pair's_order": {"agree": 1, "disagree": 0}, "mean_difference": 0.288, "mean_absolute_difference_as_percent_of_the_mean_size": 12.6, "mean_absolute_difference_in_changes_between_members_as_percent_of_their_mean_size": 40.4}, "LDA against r²SCAN+rVV10": {"on_each_member's_sign": {"agree": 2, "disagree": 0}, "on_each_pair's_order": {"agree": 1, "disagree": 0}, "mean_difference": 0.258, "mean_absolute_difference_as_percent_of_the_mean_size": 11.2, "mean_absolute_difference_in_changes_between_members_as_percent_of_their_mean_size": 71.1}, "one-shot HSE06 against r²SCAN+rVV10": {"on_each_member's_sign": {"agree": 2, "disagree": 0}, "on_each_pair's_order": {"agree": 1, "disagree": 0}, "mean_difference": -0.0005, "mean_absolute_difference_as_percent_of_the_mean_size": 4.2, "mean_absolute_difference_in_changes_between_members_as_percent_of_their_mean_size": 31.2}}}]}